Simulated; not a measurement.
{"formula": "Ba2AgSb", "space_group": "Fm-3m", "property": "point defect", "of": {"defect": "interstitial H"}, "method": {"name": "DD-RSH-CAM supercell at one k-point, with the atoms held where r²SCAN+rVV10 left them after a search in PBEsol, and corrected for its size", "program": "Our DFT code for the hybrid's energies, with VASP 6.6.1 for the search and the defect's orbitals, our DFT code for the band gap and the permittivities, our DFT code for the step to the valence-band top, and pydefect 0.10.1 for the correction", "known_error": "Hydrogen's levels were 0.13 eV from measured ones on average in eight semiconductors. Any check of this hybrid's levels against measurement, here or in the notes, used r²SCAN's step from the supercell's highest filled level to the valence-band top. None was repeated with the hybrid's own step, which is used here. That step is calculated in our DFT code. Those checks against measurement, and any on this hybrid's levels in the notes, took its energies from VASP, and weren't repeated with our DFT code's, which are used here."}, "notes": ["Charges from +1 to −1 were calculated, in a supercell of 48 atoms whose images lie 11.7 Å apart. There, at one mean-value k-point, away from Γ, VASP relaxed eleven defect structures with PBEsol, and then, with r²SCAN+rVV10, the best at each charge that the defect held. A relaxation stops, often at its first step in the second functional, once it is predicted to gain under 4 meV more in the first or 8 meV in the second, and that gain is counted. One that runs out of steps may have up to 50 meV left. The size correction (after Kumagai and Oba) uses a static permittivity of 34.", "Only its likeliest places were calculated, so a lower one may have been missed. Only the nearest neighbours are listed, so longer bonds may be left out."], "caution": "Some of these results are doubtful; see the notes after them.", "values": {"host_band_gap_eV": 0.34, "stable_charges": [1, -1], "further_charges_may_be_stable": true, "transition_levels": [{"charges": "+1/-1", "above_valence_band_eV": 0.25, "below_conduction_band_eV": 0.08}]}, "structure": {"cell": {"a": 8.259}, "sites": [["Ba", "8c", 0.25, 0.25, 0.25], ["Ag", "4a", 0, 0, 0], ["Sb", "4b", 0.5, 0.5, 0.5]], "relaxed_in": "r²SCAN+rVV10", "starting_structure": "a calculated one from the Alexandria database"}, "ground_state": {"method": "r²SCAN+rVV10", "program": "our DFT code", "energy_above_hull_meV_per_atom": 48, "magnetic_order": "none"}, "notes_on_the_results": {"notes": ["VASP then ran DD-RSH-CAM on three of the defect's structures and on the perfect cell, with the atoms held. Those are the states that were stable in r²SCAN or might become so, and the hybrid hasn't tested any other charge. The valence-band top is the perfect cell's highest level, moved by DD-RSH-CAM's own step from its k-point to the true top, and the gap of 0.3 eV is DD-RSH-CAM's by our DFT code. These values leave out spin–orbit coupling, which hardly changes the ground state's gap. The step from the perfect cell's highest filled level to the valence-band top is 0.20 eV, by two DD-RSH-CAM runs in our DFT code on r²SCAN+rVV10's structures: the perfect supercell at its one k-point, and the crystal's own cell on a k-mesh. Having only one k-point shifts that level, usually downwards through the exact exchange, and counting the step from it cancels that error. DD-RSH-CAM's share of exact exchange falls from 100% at short range to 5% at long range, which is the inverse of the crystal's electronic permittivity, and is half way between at 0.4 Å. Our DFT code then ran each of VASP's DD-RSH-CAM supercells again, with its own PAW files, starting from VASP's spins, and sought no other spin. The hybrid's energies and forces, the potentials for its size corrections and the perfect cell's levels are all our DFT code's. VASP's runs give only the shapes and heights of the defect's orbitals, which decide whether a state counts, and the atoms' shares of the spin.", "As the Fermi level rises through the gap, the defect's charge goes from +1 to −1. (+1/−1) lies 0.25 eV above the valence-band top and 0.08 eV below the conduction-band bottom. It takes more than one electron at once, but there the charge 0 lies 0.08 eV higher, so near that a negative U isn't shown.", "Counting from the valence-band top, the study from r²SCAN+rVV10's energies, in HSE06's gap of 0.5 eV, has (+1/−1) at 0.35 eV. That puts (+1/−1) 0.12 eV below HSE06's conduction-band bottom.", "At a charge of +1, it has 1 Ag at 1.74 Å, and one Ag atom has moved 0.8 Å away from it. At a charge of −1, it has 1 Ag at 1.84 Å.", "The level (+1/−1) lies so near the conduction-band bottom that the charge −1 may not be stable.", "The remaining notes are on the crystal's structure and ground state.", "In r²SCAN+rVV10, a gap as narrow as this crystal's is often half the real one, or less."]}, "run_times": {"this_property": ["Our DFT code, r²SCAN DFPT permittivity and Born charges with their ground state (4 atoms, 6×6×6 k-mesh, 9×9×9 k-mesh for the density and further k-points of its own for the field's response): 97 s on 4 vCPUs (Intel Xeon).", "Our DFT code, RPA@r²SCAN dielectric matrix at one q-point with its ground state (4 atoms, 4 k-points, 1,264 empty bands, 150 eV screening cutoff): 7 s on 16 vCPUs (AMD EPYC).", "Our DFT code, DD-RSH-CAM single point (4 atoms, 5×5×5 k-mesh): 22 s on 16 vCPUs (Intel Xeon).", "Our DFT code, DD-RSH-CAM's screened stand-in single point with band energies (4 atoms, 5×5×5 k-mesh, bands at 5 k-points): 40 s on 16 vCPUs (AMD EPYC).", "Our DFT code, r²SCAN single point, 2 runs (4 atoms): 5 s (4×4×4 k-mesh) and 6 s (7×7×7 k-mesh) on 4 vCPUs (AMD EPYC).", "Our DFT code, r²SCAN single point with band energies, 4 runs (4 atoms, 6×6×6 k-mesh): from 5 s (bands at 7 k-points) to 8 s (bands at 49 k-points) on 4 vCPUs (AMD EPYC), summing to 26 s.", "Our DFT code, HSE06 single point with band energies (4 atoms, 5×5×5 k-mesh, bands at 5 k-points): 57 s on 16 vCPUs (AMD EPYC).", "Our DFT code, r²SCAN single point with band energies (4 atoms, 5×5×5 k-mesh, bands at 4 k-points): 5 s on 4 vCPUs (Intel Xeon).", "Our DFT code, r²SCAN DFPT Γ-point phonons, permittivity and Born charges with their ground state (4 atoms, 6×6×6 k-mesh, 9×9×9 k-mesh for the density and further k-points of its own for the field's response): 98 s on 4 vCPUs (Intel Xeon).", "pydefect, finite-size charge corrections, 15 runs: 2 to 3 s each on 4 vCPUs, summing to 33 s.", "Our DFT code, DD-RSH-CAM single point of the perfect supercell for the step to the valence-band top (48 atoms, 1 k-point): 17 s on 16 vCPUs (Intel Xeon).", "Our DFT code, DD-RSH-CAM single point with band edges for the step to the valence-band top (4 atoms, 216 k-points): 12 s on 16 vCPUs (Intel Xeon).", "Our DFT code, DD-RSH-CAM single point of a supercell, 4 runs (1 k-point): from 3.4 min (49 atoms) to 9.4 min (49 atoms, spin-polarised) on 4 vCPUs (Intel Xeon), summing to 23 min.", "Its runs, timed or not, include those on the perfect crystal, and the semilocal search for the defect's structures."]}}